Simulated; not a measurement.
{"formula": "C12H13N5O2", "space_group": "P-1", "property": "orbital make-up of the electronic states", "method": {"name": "r²SCAN+rVV10, with Löwdin's projections of the states", "program": "our DFT code", "known_error": "In our tests on 61 crystals, our DFT code and VASP agreed within 0.05 eV on a centre and 1 point on a share nine times in ten, but another choice of orbitals often changes a share by 10 to 60% of itself, and typically moves a centre by 0.1 eV, or by 0.3 for an early metal's d and 0.7 for a metal's p."}, "notes": ["Our DFT code projects the states on free atoms' orbitals, made orthogonal by Löwdin's method, and our own script averages over energy, so counts and shares are approximate.", "A shell's centre is the mean energy of the middle 80% of its filled states, over all its element's atoms, and its marks are the means around their 10% and 90% points. Its count includes its share of the bonds, so a formally empty shell has one too.", "Energies are from the valence-band top, and states are counted down to −12 eV. A shell may have gaps between its marks, so its centre is a mean and needn't be a level. Weight in a distant band can pull a mark far out, and the centre too.", "The shares of the highest filled and the lowest empty state are means over any states that are degenerate with them. Those within 0.3 eV can differ, since a flatter band nearby can outweigh that state.", "The rest of the states lies in shells that aren't named, such as most elements' outer s, or in no orbital, as between the atoms."], "caution": "Some of these results are doubtful; see the notes after them.", "values": {"filled_shells": {"C 2p": {"electrons_per_atom": 2.6, "centre_eV": -5.43, "lower_mark_eV": -9.9, "upper_mark_eV": -1.4}, "H 1s": {"electrons_per_atom": 0.6, "centre_eV": -6.02, "lower_mark_eV": -10.0, "upper_mark_eV": -3.3}, "O 2p": {"electrons_per_atom": 4.3, "centre_eV": -4.55, "lower_mark_eV": -8.3, "upper_mark_eV": -0.3}, "N 2p": {"electrons_per_atom": 3.5, "centre_eV": -4.96, "lower_mark_eV": -9.8, "upper_mark_eV": -0.9}}, "shares_within_0.3_eV_of_the_valence_band_top_percent": {"O 2p": 36, "N 2p": 28, "C 2p": 26, "H 1s": 2, "the rest": 7}, "shares_within_0.3_eV_of_the_conduction_band_bottom_percent": {"N 2p": 43, "C 2p": 31, "O 2p": 22, "H 1s": 1, "the rest": 2}, "shares_of_the_highest_filled_state_percent": {"O 2p": 51, "N 2p": 31, "C 2p": 7, "H 1s": 1, "the rest": 10}, "shares_of_the_lowest_empty_state_percent": {"N 2p": 44, "C 2p": 32, "O 2p": 20, "H 1s": 1, "the rest": 3}}, "structure": {"cell": {"a": 6.826, "b": 7.412, "c": 12.147, "alpha": 104.84, "beta": 93.66, "gamma": 103.17}, "sites": [["C", "2i", 0.0502, 0.2035, 0.3271], ["C", "2i", 0.0746, 0.1507, 0.6429], ["C", "2i", 0.125, 0.8522, 0.6178], ["C", "2i", 0.1286, 0.3239, 0.9663], ["C", "2i", 0.1519, 0.052, 0.286], ["C", "2i", 0.2541, 0.0214, 0.9089], ["C", "2i", 0.2775, 0.2165, 0.9157], ["C", "2i", 0.3934, 0.7691, 0.5201], ["C", "2i", 0.392, 0.9231, 0.8617], ["C", "2i", 0.4143, 0.7872, 0.1745], ["C", "2i", 0.4408, 0.9823, 0.1811], ["C", "2i", 0.4455, 0.3083, 0.8733], ["H", "2i", -0.0276, 0.2378, 0.9383], ["H", "2i", 0.0573, 0.4277, 0.6477], ["H", "2i", 0.1435, 0.4565, 0.9406], ["H", "2i", 0.1529, 0.3647, 0.0603], ["H", "2i", 0.1245, 0.9445, 0.9402], ["H", "2i", 0.2627, 0.3508, 0.5884], ["H", "2i", 0.289, 0.7115, 0.2084], ["H", "2i", 0.3397, 0.2356, 0.2263], ["H", "2i", 0.3385, 0.7763, 0.4355], ["H", "2i", 0.3703, 0.7713, 0.8569], ["H", "2i", 0.4668, 0.6512, 0.5118], ["H", "2i", 0.4674, 0.4593, 0.8764], ["H", "2i", 0.4968, 0.9054, 0.5683], ["O", "2i", 0.2247, 0.719, 0.5817], ["O", "2i", 0.2553, 0.4365, 0.2701], ["N", "2i", 0.0906, 0.8798, 0.3037], ["N", "2i", 0.0994, 0.3842, 0.318], ["N", "2i", 0.1374, 0.3245, 0.6268], ["N", "2i", 0.1863, 0.0229, 0.6025], ["N", "2i", 0.3104, 0.0937, 0.2286]], "relaxed_in": "r²SCAN+rVV10", "starting_structure": "a measured one from the Crystallography Open Database"}, "ground_state": {"method": "r²SCAN+rVV10", "program": "our DFT code", "energy_above_hull_meV_per_atom": 247, "magnetic_order": "none"}, "notes_on_the_results": {"notes": ["What a shell has below the lowest energy that is counted, as in the 2s bands of N, O and F, is left out, so its count can be short. That limit may run through a band here, so the marks and centres of H 1s may depend on it.", "The remaining notes are on the crystal's structure and ground state.", "In our tests on crystals of molecules, so narrow a gap in r²SCAN+rVV10 was typically 25 to 40% narrower than HSE06's, which may itself be too narrow."]}, "run_times": {"this_property": ["Our DFT code, r²SCAN+rVV10 single point with density of states (64 atoms, 48 k-points, 360-point k-mesh for the density of states): 2.4 min on 16 vCPUs (AMD EPYC)."]}}